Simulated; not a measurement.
{"formula": "Y2NiIr4P3", "space_group": "P-4m2", "property": "plasma frequency and Fermi velocity", "method": {"name": "r²SCAN", "program": "The DFT code and BoltzTraP2 26.3.1", "known_error": "In our tests on 28 metals, its plasma frequencies missed the measured ones by 13% in the median and were mostly too high, most of all in the magnets Fe and FeSn, at 1.7 and 2.6 times the measured."}, "notes": ["BoltzTraP2 interpolated the bands from 180 irreducible k-points. The sums over the Fermi surface are at 300 K, without spin–orbit coupling. The plasma frequency is Drude's, unscreened. All electrons are taken to have one mean free path λ, which isn't calculated. Correlations that make electrons heavier are left out.", "These are the figures of the magnetic order that is given, and can change much with that order."], "caution": "The crystal's structure or ground state is in some doubt; see the notes after the results.", "values": {"plasma_frequency_eV": 2.12, "rms_fermi_velocity_1e5_m_per_s": 3.23, "resistivity_times_mean_free_path_1e-16_ohm_m2": 37.7, "lowest_plasma_frequency_eV": 1.14, "highest_plasma_frequency_eV": 2.46, "resistivity_times_mean_free_path_along_best_axis_1e-16_ohm_m2": 28.1, "resistivity_times_mean_free_path_along_worst_axis_1e-16_ohm_m2": 121}, "structure": {"cell": {"a": 4.041, "c": 9.731}, "sites": [["Y", "2g", 0, 0.5, 0.2432], ["Ni", "1a", 0, 0, 0], ["Ir", "1c", 0.5, 0.5, 0.5], ["Ir", "1d", 0, 0, 0.5], ["Ir", "2g", 0, 0.5, 0.8705], ["P", "1b", 0.5, 0.5, 0], ["P", "2g", 0, 0.5, 0.6391]], "relaxed_in": "r²SCAN", "starting_structure": "a calculated one from the Alexandria database"}, "ground_state": {"method": "r²SCAN", "program": "dft", "energy_above_hull_meV_per_atom": 39, "magnetic_order": "antiferromagnetic", "kind_of_order_is_decided_in_this_method": false}, "notes_on_the_results": {"notes": ["The plasma frequency is 2.46 eV in the ab plane and 1.14 along c, with a root mean square of 2.12. On their own k-mesh, these sums have 0.26 states per eV and atom at the Fermi level.", "The resistivity times λ is 28.1 × 10⁻¹⁶ Ω m² in the ab plane and 121 along c, with a harmonic mean of 37.7.", "The remaining notes are on the crystal's structure and ground state.", "The magnetic order is undecided, since the lowest states are too close to rank with confidence. DFT often gives a metal weak moments that the real one lacks, so this one's may not be real.", "The moments vanish in a run with spin–orbit coupling, so the magnetic order that is given may exist only without it."]}, "run_times": {"this_property": ["r²SCAN single point with band energies, 5 runs (20 atoms, 288 k-points, spin-polarised): from 44 s (bands at 40 k-points) to 3.1 min (bands at 320 k-points) on 16 vCPUs (AMD EPYC), summing to 9.5 min.", "BoltzTraP2, band interpolation and Boltzmann transport, 3 runs (20 atoms): from 4 s (20 bands, 40 irreducible k-points) to 4 s (20 bands, 180 irreducible k-points) on 4 vCPUs (AMD EPYC), summing to 12 s.", "Together these used 2.5 vCPU-hours."]}}